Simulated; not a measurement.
{"formula": "Sr4CuAgN2", "space_group": "Amm2", "property": "Bader charges", "method": {"name": "r²SCAN, with Bader's analysis of the density", "program": "our DFT code", "known_error": "In our tests on over 100 crystals, our DFT code's and VASP's mean charges of an element differed by 0.01 e in the median, and by about 0.3 e at most, in perchlorates, where our DFT code's match a calculation with all the electrons."}, "notes": ["A Bader charge is not an oxidation state: in a salt it's usually smaller, and in an alloy it also counts how the atoms share the space.", "Our own script averages the atoms' charges, and gives any maximum of the density on a bond between two like atoms of a non-metal or metalloid to those atoms.", "Electrons between the atoms, as in an electride, count as an atom's unless the density has a maximum there."], "caution": "The crystal's structure or ground state is in some doubt; see the notes after the results.", "structure": {"cell": {"a": 5.181, "b": 3.794, "c": 19.274}, "sites": [["Sr", "2a", 0, 0, 0], ["Sr", "2a", 0, 0, 0.1832], ["Sr", "2b", 0.5, 0, 0.3878], ["Sr", "2b", 0.5, 0, 0.5703], ["Cu", "2a", 0, 0, 0.8149], ["Ag", "2b", 0.5, 0, 0.7537], ["N", "2a", 0, 0, 0.593], ["N", "2b", 0.5, 0, 0.9771]], "relaxed_in": "r²SCAN", "starting_structure": "a calculated one from the Open Quantum Materials Database"}, "values": {"mean_charges_e": {"Sr": 1.36, "Cu": -0.71, "Ag": -0.82, "N": -1.95}, "mean_basin_volumes_Å3": {"Sr": 20.3, "Cu": 30.8, "Ag": 34.3, "N": 21.5}}, "ground_state": {"method": "r²SCAN", "program": "our DFT code", "energy_above_hull_meV_per_atom": 104, "magnetic_order": "none"}, "notes_on_the_results": {"notes": ["The remaining notes are on the crystal's structure and ground state.", "The ground state's bands, in r²SCAN, touch or overlap only slightly, and that functional can close a real gap."]}, "run_times": {"this_property": ["Our DFT code, r²SCAN single point with Bader charges (8 atoms, 450 k-points): 45 s on 4 vCPUs (AMD EPYC)."]}}